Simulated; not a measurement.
{"formula": "Cs3Y2USe6", "space_group": "C2/m", "property": "magnetic ground state among collinear orders", "method": {"name": "r²SCAN+rVV10", "program": "dft", "known_error": "On compounds of Ce, Yb and the actinides in our tests, it told rightly whether a magnet has a net moment or is an antiferromagnet in 29 of 41, and gave moments to 30 of 43 that have no magnetic order. Its competing phases and elements may have used any of our builds. Put on one zero, their energies agreed within 0.13 meV per atom in nine of ten, but about one magnetic run in fifty ended in another state."}, "notes": ["The moments are spins alone, and a site's is that within a sphere whose radius is about 0.4 of its atom's shortest bond.", "The values with spin–orbit coupling rest on a further run, with no atom moved and the spins started along c. All the others leave it out. A small change in an actinide's spin doesn't show that the coupling matters little.", "A partly filled 5f shell has several states in r²SCAN, and a calculation can end in one that is up to 0.1 eV per atom above the lowest, with another gap and another ranking of the magnetic orders.", "The moments on uranium are the spins alone, without the orbital moment, which opposes the spin and is usually as large or larger. The real moments on uranium, and their order, may be quite different, or they may vanish.", "The fillings of the 5f orbitals in these states weren't compared, so some of the difference between them may not be a coupling of the spins.", "r²SCAN puts the filled 5f levels of uranium too high and the empty ones too low, so the real gap may be much wider than r²SCAN's.", "The ground state's band edges weren't searched for again with spin–orbit coupling, so its gap with that may be too wide. The ground state's two gaps alone don't show whether spin–orbit coupling has inverted the bands.", "With spin–orbit coupling a gap in r²SCAN+rVV10 is usually too narrow, unless the bands are inverted, so it needn't be nearer the real one than the gap without."], "caution": "Some of these results are doubtful; see the notes after them.", "structure": {"cell": {"a": 7.387, "b": 12.794, "c": 8.676, "beta": 106.49}, "sites": [["Cs", "2a", 0, 0, 0], ["Cs", "4g", 0, 0.3345, 0], ["Y", "4h", 0, 0.1668, 0.5], ["U", "2d", 0, 0.5, 0.5], ["Se", "4i", 0.2221, 0, 0.6879], ["Se", "8j", 0.2332, 0.3297, 0.6886]], "relaxed_in": "r²SCAN+rVV10", "starting_structure": "a calculated one from the Alexandria database"}, "values": {"magnetic_order": "antiferromagnetic", "kind_of_order_is_decided_in_this_method": true, "net_moment_μB_per_formula_unit": 0.0, "site_moments_μB": {"U": [2.7, -2.7]}, "with_spin_orbit": {"sizes_of_spin_moments_μB": {"U": 2.56}}, "without_it_on_the_same_k_points": {"sizes_of_spin_moments_μB": {"U": 2.71}}, "list_of_orders": [{"order": "the ground state's order (spins opposed in 2/3 of the U–U pairs at 7.37 Å and all at 8.68 Å)", "energy_meV_per_magnetic_atom": -94}, {"order": "spins opposed in 2/3 of the U–U pairs at 7.37 Å and none at 8.68 Å", "energy_meV_per_magnetic_atom": -46}, {"order": "parallel spins", "energy_meV_per_magnetic_atom": 0}, {"order": "spins opposed in none of the U–U pairs at 7.37 Å and all at 8.68 Å", "energy_meV_per_magnetic_atom": 0.1}]}, "ground_state": {"method": "r²SCAN+rVV10", "program": "dft", "energy_above_hull_meV_per_atom": 3}, "notes_on_the_results": {"notes": ["By their coarse meshes of k-points, the list's energies can be several meV off.", "Spins are opposed in 2/3 of the U–U pairs at 7.39 Å and in all at 8.68 Å. The spins form alternating (1 1 −1) layers, 5.7 Å apart. With its spins parallel, the net moment is 3.00 μB per formula unit, which counts the spin outside the spheres too.", "This is the lowest state found from seven collinear starts. The list's distances and energies, per U, are from rougher runs with fewer k-points, on the structure relaxed from parallel spins. With the two compared states relaxed and with the full k-points, this state lies 48 meV per U below parallel spins. The list leaves out further states, from −51 up."]}}